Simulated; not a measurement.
{"formula": "Y2Mo4Ga3C3", "space_group": "C2/c", "property": "electric field gradients and quadrupole couplings", "method": {"name": "r²SCAN", "program": "dft", "known_error": "In our tests on 74 crystals, 83 quadrupole couplings of various elements lay typically 10% from the measured ones, and within 25% four times in five, though small ones can be far off."}, "notes": ["The gradients are for atoms at rest. Vzz is the tensor's principal value of largest size. A coupling is the size of eQVzz/h, for the isotope's tabulated quadrupole moment Q (Stone, IAEA, INDC(NDS)-0833, 2021). A site's number counts its element's sites in the structure's order."], "structure": {"cell": {"a": 9.527, "b": 5.516, "c": 13.956, "beta": 103.99}, "sites": [["Y", "8f", 0.0379, 0.0804, 0.8811], ["Mo", "8f", 0.111, 0.4044, 0.0769], ["Mo", "8f", 0.2285, 0.4241, 0.4231], ["Ga", "4e", 0, 0.426, 0.25], ["Ga", "8f", 0.2454, 0.1568, 0.2517], ["C", "4c", 0.25, 0.25, 0], ["C", "8f", 0.0869, 0.2602, 0.4999]], "relaxed_in": "r²SCAN", "starting_structure": "a calculated one from the Open Quantum Materials Database"}, "values": {"sites": {"Y": {"Vzz_1e21_V_per_m2": -2.35, "asymmetry": 0.66}, "Mo1": {"Vzz_1e21_V_per_m2": -3.44, "asymmetry": 0.67, "isotope": "95Mo", "quadrupole_coupling_size_MHz": 1.83, "highest_NQR_line_MHz": 0.512}, "Mo2": {"Vzz_1e21_V_per_m2": -3.82, "asymmetry": 0.52, "isotope": "95Mo", "quadrupole_coupling_size_MHz": 2.03, "highest_NQR_line_MHz": 0.581}, "Ga1": {"Vzz_1e21_V_per_m2": -9.92, "asymmetry": 0.17, "Vzz_axis": "at 89° to its shortest bond (to Ga)", "isotope": "69Ga", "quadrupole_coupling_size_MHz": 41.0, "highest_NQR_line_MHz": 20.6}, "Ga2": {"Vzz_1e21_V_per_m2": -10.5, "asymmetry": 0.12, "Vzz_axis": "at 89° to its shortest bond (to Ga)", "isotope": "69Ga", "quadrupole_coupling_size_MHz": 43.5, "highest_NQR_line_MHz": 21.8}, "C1": {"Vzz_1e21_V_per_m2": 1.46, "asymmetry": 0.34}, "C2": {"Vzz_1e21_V_per_m2": -0.82, "asymmetry": 0.42}}}, "ground_state": {"method": "r²SCAN", "program": "dft", "energy_above_hull_meV_per_atom": 0, "magnetic_order": "none"}, "notes_on_the_results": {"notes": ["By Löwdin's projections, Ga1's p orbital along the axis of Vzz holds 0.97 electrons, and the two across it 0.71 each on average; Ga2's p orbital along the axis of Vzz holds 0.98 electrons, and the two across it 0.72 each on average. These counts move charge from anions to cations, so they compare only between sites with like neighbours, and to about 0.03 electron. In our tests such counts followed large changes of a gradient, but not always those of about 10%.", "At Y, Mo1, Mo2, C1 and C2, a coarser mesh of k-points may change the gradient by up to a quarter, or by 0.04 × 10²¹ V/m² where it is small."]}, "run_times": {"this_property": ["r²SCAN single point with electric field gradients, 2 runs (24 atoms): 30 s (576 k-points) and 33 s (300 k-points) on 16 vCPUs.", "r²SCAN single point (24 atoms, 300 k-points): 72 s on 16 vCPUs (Intel Xeon).", "Together these used 36 vCPU-minutes."]}}